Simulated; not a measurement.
{"property": "adsorption energy", "adsorbate": "NO", "adsorbate_name": "nitric oxide", "adsorbate_formula": "NO", "surface": "bare Ru(0001)", "series": ["Adsorption of light diatomic gases on bare Ru(0001), changing the molecule", "Adsorption of NO on the close-packed faces of bare metals, changing the metal", "Adsorption of NO on the metals, nitrides and oxides that meet in selective deposition, changing the surface", "Adsorption of NO on Ru(0001), changing how the surface is ended"], "definition": "The energy of the slab with one adsorbate, less those of the relaxed clean slab and the free adsorbate, so that a negative one means binding. It has no zero-point, thermal or spin–orbit term.", "method": "Plane-wave PAW DFT, with a dipole correction and Gaussian smearing of 0.2 eV, extrapolated to none. r²SCAN+rVV10 relaxed the slabs at a cutoff of 570 eV with a shifted 2×2 mesh, and their energies are single points with a shifted 3×3 mesh. rev-vdW-DF2, vdW-DF2 and RPBE each relaxed the lowest structure and its references again, with no search of its own (so a looser form may be lower in it) and with the slab scaled to its own lattice, at 510 eV (570 for vdW-DF2). The free adsorbate is in a box, at Γ with 0.01 eV of smearing. The DFT code's cutoffs are the middle of a smooth edge, and its single points have its search for lower electronic states. The slab's runs have no spin, and that with the adsorbate was tested for a magnetic state.", "slab": "The slab was cut from the bulk crystal, with 4 atomic layers. The lowest 2 are held at the bulk's places. Its cell has 64 Ru, and one adsorbate on one side, which is 0.99 per nm².", "search": "The learned potential PET-MAD with D3 and another learned potential proposed poses from 208 starts and 24 further moves. DFT took a few steps in 10 trials, and went on to relax 4. The search was for the whole molecule, and didn't look for its reactions, whose products may lie much lower. Starts were put in contact, so a barrier may lie between the gas and a structure here.", "known_errors": "Against 21 measured energies of atoms, CH₃, CO and NO on late transition metals, most at a higher coverage than ours, r²SCAN+rVV10 failed our check. It missed them by 0.55 eV on average (23% of their mean), always binding too strongly, and changes between like cases by 0.14 eV (38%). The other methods' errors in the energies were 20% in rev-vdW-DF2, 8% in vdW-DF2 and 8% in RPBE. For CO and NO alone r²SCAN+rVV10's error was 51%, and it put CO on another site on 4 of 5 metals where it is measured on top. Against the RPA on its own structures, on Cu, Ru, Mo and TiN, r²SCAN+rVV10 bound molecules more strongly by 0.42 eV on average (44%, in 38 cases), and atoms and radicals by 0.45 eV (12%, in 17). rev-vdW-DF2 did so by 21% and 13%. In 70 random cases, two searches that were at least as thorough as this one differed by over 0.05 eV in five (by up to 1.2 eV, or about 50%), and in a sixth only one of them found a minimum with the molecule whole. So a lower structure is missed in a few per cent or more. In 25 cases, 1.3 to 2 times the area moved the energy by 0.02 eV on average (1%), and 0.19 at most. On ten metallic faces two more held layers moved CO's and O's energies by 0.06 eV on average (2%), and by 0.13 at most.", "adsorption_energy_eV": {"r²SCAN+rVV10": -2.87, "rev-vdW-DF2": -2.86, "vdW-DF2": -2.25, "RPBE": -2.23}, "agreement": "The 4 functionals agree on the sign. They span 0.64 eV, or 22% of r²SCAN+rVV10's value.", "log10_of_the_desorption_rate_per_s": {"about": "Only an estimate, which takes the binding energy for the barrier. Its prefactor of 1e15 per second is assumed, and could be off by two or three powers of ten. Each 0.1 eV of error in the energy is about another, and r²SCAN+rVV10 mostly binds too strongly, so the true rate is probably higher, and may lie outside the range. A reaction may come first.", "150 °C": {"r²SCAN+rVV10": -19, "range_over_the_functionals": [-19, -12]}, "300 °C": {"r²SCAN+rVV10": -10, "range_over_the_functionals": [-10, -5]}}, "in_r²SCAN+rVV10": {"geometry": {"about": "A bond here is a distance within 0.4 Å of the sum of two covalent radii, or 0.3 Å with H.", "binding": "Its N is bonded to 3 Ru of the surface, in a hollow with an atom of the next layer beneath it.", "bonds_to_the_surface": {"adsorbate N to surface Ru": {"ang": [2.02, 2.02, 2.02], "bond_index_ICOBI": [0.51, 0.51, 0.51]}}, "height_of_its_lowest_N_over_the_outermost_Ru_ang": 1.28, "its_most_changed_bonds_free_and_adsorbed_ang": {"N–O": [[1.146, 1.22]]}, "largest_move_in_the_slab_but_for_H_ang": {"Ru": 0.11}, "shortest_distance_to_its_periodic_images_ang": 10.79}, "parts_of_the_energy_eV": {"straining_the_slab": 0.21, "straining_the_adsorbate": 0.24, "joining_the_two_in_those_shapes": -3.32}, "rVV10's_term_within_the_whole_eV": -0.18, "bader_charges_e": {"net_on_the_adsorbate's_atoms": -0.7, "at_its_closest_bonds_before_and_after": {"adsorbate N": [0.45, -0.26], "surface Ru": [-0.06, 0.16]}}, "dipole_of_the_free_adsorbate_debye": 0.18, "work_function_clean_and_covered_eV": [5.15, 5.44], "d_band_centre_of_the_clean_site_from_the_fermi_level_eV": {"Ru": -1.59}, "moments_muB": {"free_adsorbate": 1.0, "clean_slab": 0.0, "slab_with_the_adsorbate": 0.0, "of_which_on_the_adsorbate_by_hirshfeld": 0.0}, "vibrations": {"about": "Harmonic and unscaled. The slab is fixed. Modes against the surface are rough, and those under 100 cm⁻¹ aren't listed.", "free_per_cm": [1957], "adsorbed_per_cm": [1433, 403, 395, 340, 139, 135], "change_of_zero_point_energy_on_adsorption_eV": 0.06}, "other_relaxed_structures": [{"binding": "Its N is bonded to 3 Ru of the surface; its O is bonded to 1 Ru of the surface.", "closest_bonds": ["adsorbate N to surface Ru, 1.99 Å", "adsorbate N to surface Ru, 1.99 Å"], "energy_from_the_same_zero_eV": -2.82}, {"binding": "Its N is bonded to 1 Ru of the surface.", "closest_bonds": ["adsorbate N to surface Ru, 1.75 Å"], "energy_from_the_same_zero_eV": -2.66}], "structure": {"about": "In Å, from the slab's nearest atom, with z along the outward normal.", "cell_ang": [[10.788, 0.0, 0.0], [-5.394, 9.343, 0.0], [0.0, 0.0, 23.0]], "adsorbate": ["N -1.40 0.81 1.21", "O -1.42 0.82 2.43"], "nearest_atoms_of_the_slab": ["Ru 0.00 0.00 0.00", "Ru -1.40 2.44 0.01", "Ru -2.81 0.00 0.01", "Ru -1.40 0.81 -2.15", "Ru -4.14 2.39 -0.08", "Ru 1.34 2.39 -0.08", "Ru -1.41 -2.35 -0.08", "Ru -4.09 0.80 -2.12", "Ru -2.74 3.14 -2.12", "Ru -0.06 3.14 -2.12"]}}, "as_the_other_functionals_relaxed_it": {"rev-vdW-DF2": {"lattice_longer_by_percent": 0.5, "bond_from_its_N_to_Ru_ang": 2.04}, "vdW-DF2": {"lattice_longer_by_percent": 3.6, "bond_from_its_N_to_Ru_ang": 2.09}, "RPBE": {"lattice_longer_by_percent": 1.4, "bond_from_its_N_to_Ru_ang": 2.06}}, "orbital_levels_from_the_vacuum_eV": {"about": "An empty level within 1.2 eV of the vacuum is left out.", "r²SCAN+rVV10": {"free_adsorbate": {"highest_filled": -4.91, "lowest_empty": -3.91}}}, "runs_below": "They are those on the slab with its adsorbate, and any that ran out of memory. The references' had like inputs, and are left out with their warnings. The first steps were stopped after six on purpose, which the DFT code can call a failure.", "run_times": ["relaxations with a learned potential, and not DFT (66 atoms): 15 s on one shared H100.", "search for poses with the learned potential PET-MAD-S 1.6.0 and D3 (66 atoms): 550 s on 16 vCPUs (AMD EPYC).", "r²SCAN+rVV10 first steps from several poses in the DFT code, 3 runs (66 atoms): 708 to 1,688 s each on 8 vCPUs (AMD EPYC).", "r²SCAN+rVV10 relaxation (66 atoms): 351 s on 8 vCPUs (AMD EPYC).", "r²SCAN+rVV10 forces at displaced structures, for vibrations, in the DFT code (66 atoms): 1,116 s on 8 vCPUs (AMD EPYC).", "r²SCAN+rVV10 single point (66 atoms): 568 s on 16 vCPUs (AMD EPYC).", "r²SCAN+rVV10 single point, 2 runs (66 atoms): 240 to 244 s each on 8 vCPUs (AMD EPYC).", "rev-vdW-DF2 relaxation (66 atoms): 65 s on 8 vCPUs (AMD EPYC).", "rev-vdW-DF2 single point (66 atoms): 111 s on 8 vCPUs (AMD EPYC).", "vdW-DF2 relaxation (66 atoms): 154 s on 8 vCPUs (AMD EPYC).", "vdW-DF2 single point (66 atoms): 128 s on 8 vCPUs (AMD EPYC).", "RPBE relaxation (66 atoms): 124 s on 8 vCPUs (AMD EPYC).", "RPBE single point (66 atoms): 101 s on 8 vCPUs (AMD EPYC)."]}